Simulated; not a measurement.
{"formula": "La2YCu2", "space_group": "P4/mbm", "property": "optical response and colour of a metal", "method": {"name": "r²SCAN", "program": "dft", "known_error": "In our tests on 21 metals, its reflectance near 633 nm missed the measured one by 4 percentage points in the median, but by 19 to 28 in copper, TiN and AuAl₂, and in an earlier test by 38 in VN."}, "notes": ["The spectrum is that of independent particles, without local fields or spin–orbit coupling. The free electrons' damping isn't calculated, but taken as 0.1 eV. The transitions between bands are smeared by 0.1 eV, and their lifetimes, which would smooth peaks and dips, are left out.", "A reflectance is a flat surface's at normal incidence, and the colour is that of its mirror reflection in daylight. They and ε are means over polarisations. The film is free-standing and has that mean ε, and the sunlight is AM1.5G. The sphere is far smaller than the wavelength, and a value for a range is a mean over photon energy.", "r²SCAN puts the filled d bands of Cu too high, so any transitions from them begin too low, in a true metal by some tenths of an eV. r²SCAN misplaces the f levels of La, so the transitions from or to them are unreliable.", "The lowest plasmon is taken as the first energy at which ε₁ rises through zero with an ε₂ under 2, or under 5 if that zero is sharp. The strongest peak of energy loss can lie far higher. Over 8 eV ε₁ often grazes zero, so the plasmon can be many eV wide, and another zero could have counted. Its energy hasn't been tested against measurement."], "structure": {"cell": {"a": 8.196, "c": 3.88}, "sites": [["La", "4g", 0.1664, 0.6664, 0], ["Y", "2b", 0, 0, 0.5], ["Cu", "4h", 0.3792, 0.8792, 0.5]], "relaxed_in": "r²SCAN", "starting_structure": "a calculated one from the Alexandria database"}, "values": {"unscreened_plasma_energy_of_free_electrons_eV": 2.91, "polarisation_of_plasmon_and_onset": "none, as they are those of the mean ε", "lowest_plasmon_eV": 11.32, "interband_onset_eV": null, "reflectance_percent": {"450 nm": 50, "550 nm": 57, "633 nm": 62, "650 nm": 65}, "permittivity_at_633_nm": {"ε1": -7.9, "ε2": 11}, "interband_ε2": {"0.5 eV": 94, "0.75 eV": 66, "1 eV": 48, "1.25 eV": 37, "1.5 eV": 23, "2 eV": 11, "3 eV": 7.9, "5 eV": 5.4}, "plasmonic_quality_−ε1/ε2_at_633_nm": 0.71, "colour_CIELAB": {"L*": 80, "a*": 0, "b*": 7, "C*": 7}, "sunlight_absorbed_by_an_opaque_piece_percent": 35, "daylight_through_a_10_nm_film_percent": 35, "width_of_hyperbolic_range_eV": 0.0, "absorption_of_a_small_sphere_in_water_um2_per_um3": {"400 to 700 nm": 27, "700 to 1350 nm": 4.1}, "mean_interband_ε2_from_800_to_2500_nm": 50}, "ground_state": {"method": "r²SCAN", "program": "dft", "energy_above_hull_meV_per_atom": 78, "magnetic_order": "none"}, "notes_on_the_results": {"notes": ["With the transitions between bands, the lowest plasmon lies at 11.32 eV, where the mean ε₁ rises through zero and ε₂, with the free electrons' part, is 0.66.", "Up to 8 eV, the mean ε₂ of the transitions between bands has a local peak of 9.3 at 3.9 eV. It is already over 1 at 0.3 eV, the lowest energy that is looked at, so no onset is given. A clear window, in which it stays under 1 just above the plasmon, is looked for only where the plasmon lies under 5 eV.", "At 633 nm, depending on the polarisation, it reflects 60% across c and 67% along c, a contrast of 7 points.", "The absorption of a small sphere of it in water has no strong, clear peak between 0.5 and 5 eV, but rises to 95 μm² per μm³ by 5 eV. The sphere's plasmon needs ε₁ near −3.5 and a small ε₂.", "From 6.39 eV to 6.66 eV, ε₁ is negative for one polarisation and positive for another, and that is the widest of several such stretches. But to count as hyperbolic it has to be larger in size than ε₂ in both, and no such range is 0.05 eV wide. Within that stretch it comes nearest at 6.48 eV, where ε is 0.27 + 3.4i across c and −2.5 + 3.9i along c."]}, "run_times": {"this_property": ["r²SCAN single point with independent-particle optics (10 atoms, 224 k-points, 112-point k-mesh for the optics, 202 bands, k·p interpolation between the k-points): 1.8 min on 4 vCPUs (AMD EPYC)."]}}